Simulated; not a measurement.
{"material": "amorphous Hf₆₄Ti₃₆ oxide", "nominal_atomic_percent": {"Hf": 21.33, "O": 66.67, "Ti": 12.0}, "how_its_cells_were_made": "The learned potential PET-MAD-S 1.6 cooled 6 melts of about 100 atoms (starting temperature 4100 to 4300 K) at 90 to 95 K/ps, with its pressure corrected to DFT's, to 45% of their starting temperature, and then to 300 K in a few ps. VASP, in r²SCAN+rVV10 without spin, then relaxed each glass's atoms and volume at 0 K. Springs kept the hot anions from pairing. So fast a quench leaves more disorder than a real glass has, and the composition may really crystallise or unmix.", "cells": 6, "density": {"method": "The volume that VASP's r²SCAN+rVV10 gave after the learned potential's quench.", "known_error": "It was 4% from the measured density (root mean square) in 45 oxide glasses and dense films.", "g_per_cm3": 7.6}, "thermal_conductivity": {"method": "Calculated by the harmonic theory of Allen and Feldman, in r²SCAN+rVV10 without spin, by our plane-wave PAW DFT code. That relaxed each cell's atoms again at its volume, to 0.003 eV/Å, and found its force constants by perturbation theory, at 500 eV and Γ. They were interpolated to 4×4×4 wavevectors, with the long-ranged forces of the Born charges. A mode's diffusivity sums its couplings to the others by the heat flux, and we gave that sum's delta function a Gaussian's standard deviation of 1.1 to 1.2 meV, which is four spacings of the lower half of the modes. The modes have Bose–Einstein statistics, and the structure is frozen at every temperature. Anharmonicity, the long free paths of sound waves, any electrons' heat and a film's interfaces are left out.", "known_error": "It usually reads low, and it failed its check on films. For about 55 bulk oxide glasses at room temperature, it gave a median 0.8 of the measured value, and 0.65 to 1.1 for eight in ten. About a quarter of those were measured as diffusivities, which we multiplied by our own heat capacities. For 19 oxide and nitride films the median was 0.8 too, but that range was 0.5 to 1.6, and it predicted the changes between one laboratory's films no better than assuming none. In–Zn and In–Ga–Zn oxides read 0.45 to 0.75, and no oxide of Hf or Zr could be checked. Other temperatures are nearly unchecked, and the cold values can be much lower still, as Si₃N₄'s was at 100 K.", "numerical_tests": "In tests on three to fourteen oxide cells each, other k-points, a higher cutoff or HSE06 moved the value at 300 K by under 2%. Twice the atoms moved Al₂O₃'s by 2%, and SiO₂'s by −1 ± 8%. VASP's force constants, with our own sum, agreed within 3% in two cells.", "at_300_k_w_per_m_k": 0.867, "its_standard_error_over_the_cells": 0.02, "by_cell_at_300_k_w_per_m_k": {"1": 0.86, "2": 0.803, "3": 0.934, "4": 0.878, "5": 0.869, "6": 0.859}, "thermal_diffusivity_at_300_k_mm2_per_s": 0.335, "by_temperature_w_per_m_k": {"100 K": 0.386, "150 K": 0.557, "200 K": 0.693, "250 K": 0.794, "300 K": 0.867, "400 K": 0.961, "500 K": 1.01, "600 K": 1.05}}, "minimum_thermal_conductivity": {"method": "Cahill and Pohl's formula, for comparison, with the speeds of sound from Voigt's averages of VASP's r²SCAN+rVV10 elastic constants. For those a learned potential proposed how the ions follow a strain.", "known_error": "For about 75 oxides and nitrides, the value at 300 K was a median 1.0 times the measured one, and 0.7 to 1.6 for eight in ten. Such cells' Young's moduli average about a fifth under the measured ones, so the speeds are probably a tenth low.", "longitudinal_and_transverse_speeds_km_per_s": [5.17, 2.81], "at_300_k_w_per_m_k": 1.0, "at_high_temperature_w_per_m_k": 1.2}, "thermodynamics": {"method": "Our harmonic sums over the same r²SCAN+rVV10 modes of our DFT code, at constant volume.", "known_error": "They weren't checked against measurements. They leave out anharmonicity, expansion, the glass transition and the configurational entropy.", "heat_capacity_j_per_g_k": {"100 K": 0.133, "150 K": 0.206, "200 K": 0.264, "250 K": 0.308, "300 K": 0.34, "400 K": 0.382, "500 K": 0.406, "600 K": 0.42}, "vibrational_entropy_at_300_k_j_per_k_and_mole_of_atoms": 18.9, "zero_point_energy_mev_per_atom": 70.8}, "vibrations": {"method": "Our sums over the same harmonic r²SCAN+rVV10 modes and Allen–Feldman diffusivities of our DFT code, with the cells pooled. A participation ratio is 1 where all atoms share a mode's energy equally.", "known_error": "They weren't checked against measurements. In four cells of various glasses, VASP's wavenumbers agreed within about 5 cm⁻¹ (root mean square). So small a cell describes the lowest band poorly, and overstates a localised mode's participation ratio.", "columns": ["per cent of the modes", "their mean diffusivity in mm²/s", "per cent of the conductivity at 300 K", "their mean participation ratio at Γ", "per cent of the infrared intensity at Γ, by the Born charges of every cell"], "by_wavenumber_per_cm": {"0 to 50": [1.3, 0.942, 5.0, 0.18, 0.1], "50 to 100": [6.8, 0.468, 12.7, 0.21, 0.7], "100 to 150": [9.0, 0.361, 12.7, 0.23, 1.7], "150 to 200": [8.1, 0.315, 9.7, 0.33, 2.9], "200 to 250": [7.7, 0.276, 7.7, 0.39, 6.0], "250 to 300": [7.6, 0.3, 7.9, 0.38, 10.0], "300 to 350": [7.8, 0.314, 8.0, 0.4, 12.4], "350 to 400": [7.4, 0.316, 7.2, 0.39, 11.7], "400 to 450": [7.3, 0.32, 6.7, 0.38, 11.7], "450 to 500": [7.5, 0.303, 6.0, 0.35, 9.7], "500 to 550": [6.4, 0.297, 4.6, 0.33, 9.4], "550 to 600": [5.5, 0.278, 3.4, 0.3, 7.5], "600 to 650": [4.5, 0.293, 2.7, 0.3, 5.0], "650 to 700": [3.1, 0.329, 1.8, 0.3, 3.6], "700 to 750": [3.2, 0.338, 1.8, 0.28, 2.8], "750 to 800": [3.3, 0.279, 1.3, 0.23, 2.2], "800 to 850": [2.1, 0.205, 0.5, 0.14, 1.2], "850 to 900": [1.1, 0.138, 0.2, 0.06, 1.1], "900 to 950": [0.2, 0.057, 0.0, 0.03, 0.3]}}, "dielectric_response": {"method": "Perturbation theory in r²SCAN+rVV10 by our DFT code, on a shifted 2×2×2 mesh, with the ions' part from the harmonic modes at Γ. One soft mode can dominate that part in a cell, so these are medians over every cell.", "known_error": "These weren't themselves checked against measurements. In 356 oxide cells both constants were a median 2% above those of a method in VASP, whose static constant erred by about 25% against measured oxides. That one was 1.6 to 1.8 times too high for five of nine films with much La or Zr, and only 0.4 to 0.6 of the four highest measured constants, those of Nb₂O₅, SrTa₂O₆, LaLuO₃ and a bismuth borate.", "electronic_dielectric_constant": 4.73, "static_dielectric_constant": 22.2, "mean_born_charges_e": {"Hf": 5.18, "O": -2.53, "Ti": 4.88}}, "run_times": ["r²SCAN+rVV10 relaxation, perturbation theory with a field and Allen–Feldman sums in our DFT code, 6 runs (99 to 102 atoms): 696 to 900 s each on 16 vCPUs (AMD EPYC)."]}